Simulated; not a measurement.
{"formula": "La2MnO2Se2", "space_group": "Cmc2_1", "property": "orbital make-up of the electronic states", "method": {"name": "r²SCAN, with Löwdin's projections of the states", "program": "our DFT code", "known_error": "In our tests on 61 crystals, our DFT code and VASP agreed within 0.05 eV on a centre and 1 point on a share nine times in ten, but another choice of orbitals often changes a share by 10 to 60% of itself, and typically moves a centre by 0.1 eV, or by 0.3 for an early metal's d and 0.7 for a metal's p."}, "notes": ["Our DFT code projects the states on free atoms' orbitals, made orthogonal by Löwdin's method, and our own script averages over energy, so counts and shares are approximate.", "A shell's centre is the mean energy of the middle 80% of its filled states, over all its element's atoms, and its marks are the means around their 10% and 90% points. Its count includes its share of the bonds, so a formally empty shell has one too.", "What a shell has below the lowest energy that is counted, as in the 2s bands of N, O and F, is left out, so its count can be short.", "Energies are from the valence-band top, and states are counted down to −12 eV. A shell may have gaps between its marks, so its centre is a mean and needn't be a level. Weight in a distant band can pull a mark far out, and the centre too.", "The shares of the highest filled and the lowest empty state are means over any states that are degenerate with them. Those within 0.3 eV can differ, since a flatter band nearby can outweigh that state.", "The rest of the states lies in shells that aren't named, such as most elements' outer s, or in no orbital, as between the atoms. Most metals' empty p shells aren't projected on, so their neighbours' counts and shares take in part of that weight.", "The d shell of La is wide enough to take in part of the neighbours' states, so its weight in the filled states can be too high.", "The f shell of La is empty in the free atom, so its count is mixed in from other states, and its weight in the filled states depends much on the projection.", "r²SCAN puts the empty f levels of La too low, so their share of the lowest empty states can be too high.", "These states are calculated without spin–orbit coupling, which would split Se 4p.", "The remaining notes are on the crystal's structure and ground state.", "r²SCAN can choose the wrong magnetic order, or give one to a crystal that really has none."], "caution": "The crystal's structure or ground state is in some doubt; see the notes after the results.", "structure": {"cell": {"a": 4.017, "b": 16.494, "c": 17.57}, "sites": [["La", "4a", 0, 0.0742, 0], ["La", "4a", 0, 0.0768, 0.3275], ["La", "4a", 0, 0.2258, 0.8224], ["La", "4a", 0, 0.2334, 0.5036], ["Mn", "4a", 0, 0.3645, 0.6644], ["Mn", "4a", 0, 0.4132, 0.136], ["O", "4a", 0, 0.2083, 0.9587], ["O", "4a", 0, 0.2115, 0.3682], ["O", "4a", 0, 0.3684, 0.776], ["O", "4a", 0, 0.3709, 0.553], ["Se", "4a", 0, 0.003, 0.1656], ["Se", "4a", 0, 0.2634, 0.1645], ["Se", "4a", 0, 0.4177, 0.9885], ["Se", "4a", 0, 0.4242, 0.3515]], "relaxed_in": "r²SCAN", "starting_structure": "a calculated one from the Materials Project"}, "values": {"filled_shells": {"La 5d": {"electrons_per_atom": 1.3, "centre_eV": -3.32, "lower_mark_eV": -4.8, "upper_mark_eV": -1.4}, "La 4f": {"electrons_per_atom": 0.2, "centre_eV": -2.48, "lower_mark_eV": -4.0, "upper_mark_eV": -0.9}, "Mn 3d": {"electrons_per_atom": 5.3, "centre_eV": -2.72, "lower_mark_eV": -4.2, "upper_mark_eV": -0.9}, "O 2p": {"electrons_per_atom": 4.7, "centre_eV": -3.45, "lower_mark_eV": -4.5, "upper_mark_eV": -2.0}, "Se 4p": {"electrons_per_atom": 4.8, "centre_eV": -2.13, "lower_mark_eV": -4.0, "upper_mark_eV": -0.8}}, "shares_within_0.3_eV_of_the_valence_band_top_percent": {"Mn 3d": 42, "Se 4p": 33, "O 2p": 12, "La 5d": 3, "La 4f": 1, "the rest": 8}, "shares_within_0.3_eV_of_the_conduction_band_bottom_percent": {"Mn 3d": 56, "La 5d": 20, "La 4f": 4, "Se 4p": 3, "O 2p": 2, "the rest": 15}, "shares_of_the_highest_filled_state_percent": {"Mn 3d": 48, "Se 4p": 27, "O 2p": 13, "La 5d": 3, "La 4f": 1, "the rest": 7}, "shares_of_the_lowest_empty_state_percent": {"Mn 3d": 44, "La 5d": 22, "Se 4p": 3, "La 4f": 3, "O 2p": 1, "the rest": 28}}, "ground_state": {"method": "r²SCAN", "program": "our DFT code", "energy_above_hull_meV_per_atom": 18, "magnetic_order": "antiferromagnetic"}, "notes_on_the_results": {"notes": ["The remaining notes are on the crystal's structure and ground state.", "The crystal's relaxation began in space group Cc with 28 atoms in the primitive cell, and ended within 0.03 Å of the higher symmetry of space group Cmc2_1.", "The crystal lies 18 meV per atom above another structure of this formula, one built by analogy with a form of Ce₂MnO₂Se₂, in space group P-4m2.", "Without a U, the gap in r²SCAN of a compound with moments on an open d shell can be several times too narrow."]}, "run_times": {"this_property": ["Our DFT code, r²SCAN single point with density of states (28 atoms, 147 k-points, 784-point k-mesh for the density of states, spin-polarised): 35 min on 16 vCPUs (AMD EPYC)."]}}